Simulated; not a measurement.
{"formula": "TmAlSi", "space_group": "Cmcm", "property": "plasma frequency and Fermi velocity", "method": {"name": "r²SCAN", "program": "Our DFT code and BoltzTraP2 26.3.1", "known_error": "In our tests on 28 metals, its plasma frequencies missed the measured ones by 13% in the median and were mostly too high, most of all in the magnets Fe and FeSn, at 1.7 and 2.6 times the measured."}, "notes": ["BoltzTraP2 interpolated the bands from 770 irreducible k-points. The sums over the Fermi surface are at 300 K, without spin–orbit coupling. The plasma frequency is Drude's, unscreened. All electrons are taken to have one mean free path λ, which isn't calculated. Correlations that make electrons heavier are left out.", "The remaining notes are on the crystal's structure and ground state.", "Tm is calculated as trivalent, with its 4f electrons held in the core, so their moment and levels are left out. Its PAW file is pslibrary's, regenerated with an added f projector that was set by agreement with VASP."], "caution": "The crystal's structure or ground state is in some doubt; see the notes after the results.", "values": {"plasma_frequency_eV": 4.47, "rms_fermi_velocity_1e5_m_per_s": 7.34, "resistivity_times_mean_free_path_1e-16_ohm_m2": 19.0, "lowest_plasma_frequency_eV": 3.33, "highest_plasma_frequency_eV": 5.26, "resistivity_times_mean_free_path_along_best_axis_1e-16_ohm_m2": 13.0, "resistivity_times_mean_free_path_along_worst_axis_1e-16_ohm_m2": 31.6}, "structure": {"cell": {"a": 3.958, "b": 10.12, "c": 5.627}, "sites": [["Tm", "4c", 0, 0.3051, 0.25], ["Al", "4a", 0, 0, 0], ["Si", "4c", 0, 0.6007, 0.25]], "relaxed_in": "r²SCAN", "starting_structure": "a calculated one from the Materials Project"}, "ground_state": {"method": "r²SCAN", "program": "our DFT code", "energy_above_hull_meV_per_atom": 0, "magnetic_order_without_4f_moments": "none"}, "notes_on_the_results": {"notes": ["The plasma frequency is 5.26 eV along a, 4.58 along c and 3.33 along b, with a root mean square of 4.47.", "The resistivity times λ is 13.0 × 10⁻¹⁶ Ω m² along a, 20.2 along c and 31.6 along b, with a harmonic mean of 19.0.", "The remaining notes are on the crystal's structure and ground state.", "Learned potentials relaxed some other structures of this formula and put them higher, and DFT didn't calculate them, so one may still be lower."]}, "run_times": {"this_property": ["Our DFT code, r²SCAN single point with band energies (6 atoms, 384 k-points, bands at 120 k-points): 11 s on 4 vCPUs (AMD EPYC).", "Our DFT code, r²SCAN single point with band energies, 4 runs (6 atoms, 384 k-points): from 6 s (bands at 308 k-points) to 9 s (bands at 770 k-points) on 16 vCPUs (AMD EPYC), summing to 29 s.", "BoltzTraP2, band interpolation and Boltzmann transport, 3 runs (6 atoms, 4 bands): from 7 s (120 irreducible k-points) to 7 s (770 irreducible k-points) on 4 vCPUs (AMD EPYC), summing to 21 s.", "Together these used 9.9 vCPU-minutes."]}}